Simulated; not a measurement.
{"formula": "BaAgScSe3", "space_group": "P2_1/m", "property": "point defect", "of": {"defect": "Sc vacancy"}, "method": {"name": "HSE06 supercell at one k-point, with the atoms held where r²SCAN+rVV10 left them after a search in PBEsol, and corrected for its size", "program": "VASP 6.6.1, with our DFT code for the band gap and the permittivities, and pydefect 0.10.1 for the correction", "known_error": "This sort of defect wasn't checked systematically, but donors' levels deeper than 0.1 eV were 0.3 eV from measured ones on average, and anion vacancies' 0.5 eV; it binds localised holes less deeply than our study in r²SCAN, by up to 2 eV in the widest gaps."}, "notes": ["Charges from +1 to −3 were calculated, in a supercell of 48 atoms whose images lie 10.5 Å apart. There, at one mean-value k-point, away from Γ, VASP relaxed 33 defect structures with PBEsol, and then, with r²SCAN+rVV10, the best at each charge that the defect held. A relaxation stops, often at its first step in the second functional, once it is predicted to gain under 4 meV more in the first or 8 meV in the second, and that gain is counted. One that runs out of steps may have up to 50 meV left. The size correction (after Kumagai and Oba) uses a static permittivity of 13.0 to 18.9 by axis.", "At a charge of −1 or above, the vacancy's holes can bond the anions around it in many ways. So further starting structures brought those anions together, or moved one towards the empty site. The most promising new structures, if any, were also relaxed in r²SCAN+rVV10, and count where it finds them clearly lower. A still lower one isn't ruled out.", "The remaining notes are on the crystal's structure and ground state.", "r²SCAN+rVV10 puts Cu's and Ag's filled d levels too high, so such a compound's gap is typically 0.6 to 1.1 eV too narrow, and can close."], "caution": "Some of these results are doubtful; see the notes after them.", "structure": {"cell": {"a": 8.223, "b": 4.133, "c": 9.457, "beta": 107.6}, "sites": [["Ag", "2e", 0.0871, 0.25, 0.0933], ["Ba", "2e", 0.2249, 0.25, 0.7607], ["Sc", "2e", 0.6813, 0.25, 0.6533], ["Se", "2e", 0.1038, 0.25, 0.3732], ["Se", "2e", 0.544, 0.25, 0.3568], ["Se", "2e", 0.7278, 0.25, 0.9533]], "relaxed_in": "r²SCAN+rVV10", "starting_structure": "a calculated one from the Alexandria database"}, "values": {"host_band_gap_eV": 1.41, "stable_charges": [-1, -2, -3], "further_charges_may_be_stable": true, "transition_levels": [{"charges": "-1/-2", "above_valence_band_eV": null, "below_conduction_band_eV": null}, {"charges": "-2/-3", "above_valence_band_eV": 0.71, "below_conduction_band_eV": 0.7}]}, "ground_state": {"method": "r²SCAN+rVV10", "program": "our DFT code", "energy_above_hull_meV_per_atom": 0, "magnetic_order": "none"}, "notes_on_the_results": {"notes": ["VASP then ran HSE06 on five of the defect's structures and on the perfect cell, with the atoms held. Those are the states that were stable in r²SCAN or might become so, and the hybrid hasn't tested any other charge. The valence-band top is the perfect cell's highest level, moved by r²SCAN's step from its k-point to the true top, and the gap of 1.4 eV is HSE06's by our DFT code.", "A carrier that is widely spread in r²SCAN isn't shown to be localised in the hybrid. In so small a cell its exchange with itself and the size correction then make its level too deep, so that isn't settled. In our tests such acceptors came out 0.15 to 0.35 eV deeper than measured.", "A charge of +1 isn't counted, since its last carriers are probably the band's own, which only so small a cell holds near the defect.", "As the Fermi level rises through the gap, the defect's charge seems to go from +1 to −1, then −2, then −3. (+1/−1) isn't settled: at a charge of 0, its hole might trap itself in so polar a crystal, and no distortion that would trap it was calculated. Whatever that state's energy, the charges +1 and −1 cross 0.24 eV above the valence-band top and 1.18 eV below the conduction-band bottom, so the acceptor level is at least that deep. The charge of +1 may not be stable at all, since the state at a charge of 0 may lie lower. (−1/−2) isn't settled, and came out 0.29 eV above the valence-band top and 1.13 eV below the conduction-band bottom. (−2/−3) lies 0.71 eV above the valence-band top and 0.70 eV below the conduction-band bottom.", "Counting from the valence-band top, the study from r²SCAN+rVV10's energies, in the same gap, has (+1/−2) unsettled at 0.12 eV; (−2/−3) at 0.82 eV. That study's energy at a charge of −2 isn't plain r²SCAN's, whose self-interaction tends to spread a carrier. The trapped hole's energy is taken from its orbital, as calculated in the same structure without that carrier. Not all of that study's levels are settled.", "At a charge of −3, its 6 nearest Se (at first 2.69 to 2.78 Å away) move by up to 0.3 Å outwards. At a charge of −2, with one unpaired electron and 49% of the atoms' spin on one Se, one Ag atom nearby moves 1.3 Å towards the site, and then has 4 Se at 2.53 to 3.05 Å and 2 Ag at 2.95 Å, while one other Ag atom moves 0.9 Å towards the site. At a charge of −1, its 6 nearest Se (at first 2.69 to 2.78 Å away) move by up to 0.4 Å outwards and 0.6 Å inwards, and two Se have formed a bond of 2.45 Å. At a charge of +1, one Se atom nearby moves 2.3 Å, into the empty site, and then has 4 Se at 2.51 to 3.02 Å.", "With self-interaction taken out, the study in r²SCAN traps a hole 0.82 eV from the valence-band top, at a charge of −2. Methods can differ by half an eV or more on such a carrier, even on one structure.", "At a charge of +1 it has in effect become Se on Sc's site beside a vacancy of Se. No barrier to that change was calculated, so a plain vacancy may persist, with other levels. Only the nearest neighbours are listed, so longer bonds may be left out.", "Another form of this crystal is 4 meV per atom lower, so this one may be unstable to a distortion that this supercell can't hold."]}, "run_times": {"this_property": ["Our DFT code, r²SCAN single point, 2 runs (12 atoms): 12 s (36 k-points) and 22 s (120 k-points) on 4 vCPUs (AMD EPYC).", "Our DFT code, r²SCAN single point with band energies (12 atoms, 80 k-points, bands at 141 k-points): 20 s on 16 vCPUs (AMD EPYC).", "Our DFT code, r²SCAN single point with band energies (12 atoms, 80 k-points, bands at 21 k-points): 25 s on 4 vCPUs (AMD EPYC).", "Our DFT code, HSE06 single point with band energies (12 atoms, 48 k-points, bands at 1 k-point): 3.1 min on 16 vCPUs (AMD EPYC).", "Our DFT code, r²SCAN single point with band energies (12 atoms, 70 k-points, bands at 4 k-points): 17 s on 4 vCPUs (AMD EPYC).", "Our DFT code, r²SCAN DFPT Γ-point phonons, permittivity and Born charges with their ground state (12 atoms, 80 k-points, further k-points of its own for the field's response): 2.4 min on 16 vCPUs (AMD EPYC).", "pydefect, finite-size charge corrections, 51 runs: 2 to 5 s each on 4 vCPUs (AMD EPYC), summing to 2.1 min.", "Its runs, timed or not, include those on the perfect crystal, and the semilocal search for the defect's structures."]}}